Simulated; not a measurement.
{"formula": "Cu2NiO4", "space_group": "C2/c", "property": "orbital make-up of the electronic states", "method": {"name": "r²SCAN+U (U = 3 eV on Cu and 2.4 eV on Ni), with Löwdin's projections of the states", "program": "our DFT code", "known_error": "In our tests on eleven compounds of Cr to Ni, VASP's U, which acts on other orbitals than our DFT code's, gave the d states 1 to 9 points more of the valence edge, in one made the lowest empty state another band's, and moved the d states' centre up by up to 0.4 eV and the anion's p down by up to 0.6 in the five where those were compared, while another choice of orbitals often changes a share by 10 to 60% of itself."}, "notes": ["Our DFT code projects the states on free atoms' orbitals, made orthogonal by Löwdin's method, and our own script averages over energy, so counts and shares are approximate.", "A shell's centre is the mean energy of the middle 80% of its filled states, over all its element's atoms, and its marks are the means around their 10% and 90% points. Its count includes its share of the bonds, so a formally empty shell has one too.", "What a shell has below the lowest energy that is counted, as in the 2s bands of N, O and F, is left out, so its count can be short.", "Energies are from the valence-band top, and states are counted down to −12 eV. A shell may have gaps between its marks, so its centre is a mean and needn't be a level. Weight in a distant band can pull a mark far out, and the centre too.", "The U lowers the filled states of the shell that it acts on and raises the empty ones, so these figures depend on its size.", "The shares of the highest filled and the lowest empty state are means over any states that are degenerate with them. Those within 0.3 eV can differ, since a flatter band nearby can outweigh that state.", "The rest of the states lies in shells that aren't named, such as most elements' outer s, or in no orbital, as between the atoms. Most metals' empty p shells aren't projected on, so their neighbours' counts and shares take in part of that weight.", "The remaining notes are on the crystal's structure and ground state.", "In our tests on oxides of divalent Mn or Ni, the gap in r²SCAN with a U was mostly too narrow, by up to 1.8 eV.", "r²SCAN+U can choose the wrong magnetic order, or give one to a crystal that really has none."], "caution": "The crystal's structure or ground state is in some doubt; see the notes after the results.", "structure": {"cell": {"a": 7.344, "b": 9.612, "c": 5.283, "beta": 133.24}, "sites": [["Cu", "4a", 0, 0, 0], ["Cu", "4c", 0.25, 0.25, 0], ["Ni", "4e", 0, 0.4186, 0.25], ["O", "8f", 0.178, 0.1622, 0.6349], ["O", "8f", 0.1987, 0.4171, 0.7768]], "relaxed_in": "r²SCAN+U (U = 3 eV on Cu and 2.4 eV on Ni)", "starting_structure": "a calculated one from the Materials Project"}, "values": {"filled_shells": {"Cu 3d": {"electrons_per_atom": 9.1, "centre_eV": -4.51, "lower_mark_eV": -6.4, "upper_mark_eV": -2.3}, "Ni 3d": {"electrons_per_atom": 8.1, "centre_eV": -2.91, "lower_mark_eV": -5.4, "upper_mark_eV": -1.2}, "O 2p": {"electrons_per_atom": 5.0, "centre_eV": -3.29, "lower_mark_eV": -6.4, "upper_mark_eV": -0.7}}, "shares_within_0.3_eV_of_the_valence_band_top_percent": {"O 2p": 75, "Ni 3d": 16, "Cu 3d": 7, "the rest": 2}, "shares_within_0.3_eV_of_the_conduction_band_bottom_percent": {"O 2p": 54, "Cu 3d": 35, "Ni 3d": 5, "the rest": 5}, "shares_of_the_highest_filled_state_percent": {"O 2p": 71, "Ni 3d": 20, "Cu 3d": 7, "the rest": 2}, "shares_of_the_lowest_empty_state_percent": {"O 2p": 51, "Cu 3d": 36, "Ni 3d": 8, "the rest": 6}}, "ground_state": {"method": "r²SCAN+U", "program": "our DFT code", "energy_above_hull_meV_per_atom": 143, "magnetic_order": "antiferromagnetic"}, "notes_on_the_results": {"notes": ["The remaining notes are on the crystal's structure and ground state.", "The electrons with a U may settle in several states, and this is the lowest that a search found in this cell."]}, "run_times": {"this_property": ["Our DFT code, r²SCAN+U single point with density of states (28 atoms, 108 k-points, 720-point k-mesh for the density of states, spin-polarised): 5.1 min on 16 vCPUs (AMD EPYC)."]}}